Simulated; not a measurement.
{"formula": "Sc8FeGa3", "space_group": "P6_3mc", "property": "magnetic ground state among collinear orders", "method": {"name": "r²SCAN", "program": "dft", "known_error": "On metals of V to Ni other than oxides and halides in our tests, it told rightly whether a magnet has a net moment or is an antiferromagnet in 82 of 96, made strong magnets' net moments 14% too large on average, and gave moments to 13 of 22 that have no magnetic order. Its competing phases and elements may have used any of our builds. Put on one zero, their energies agreed within 0.13 meV per atom in nine of ten, but about one magnetic run in fifty ended in another state."}, "notes": ["The moments are spins alone, and a site's is that within a sphere whose radius is about 0.4 of its atom's shortest bond.", "A label such as Sc1 counts that element's sites, in the structure's order.", "Moments that are too large can reverse the polarisation's sign, as they do in iron.", "r²SCAN puts the magnetic metals Cr, Fe and Co too low in energy beside many of their compounds, so one that has been made can seem unstable, most of all where that element is among its competing phases.", "In our tests r²SCAN made most magnetic metals' net moments too large, a few by over half. A weak moment can be several times too large, and even a large one may not be real."], "caution": "Some of these results are doubtful; see the notes after them.", "structure": {"cell": {"a": 9.371, "c": 6.367}, "sites": [["Sc", "2a", 0, 0, 0], ["Sc", "2b", "1/3", "2/3", 0.1089], ["Sc", "6c", 0.174, 0.826, 0.7756], ["Sc", "6c", 0.4687, 0.5313, 0.4821], ["Fe", "2b", "1/3", "2/3", 0.7149], ["Ga", "6c", 0.1639, 0.8361, 0.239]], "relaxed_in": "r²SCAN", "starting_structure": "a guess, made by putting other elements into another crystal's structure, and relaxing or resizing it with learned potentials"}, "values": {"magnetic_order": "ferrimagnetic", "kind_of_order_is_decided_in_this_method": false, "net_moment_μB_per_formula_unit": 0.5, "magnetisation_T": 0.024, "site_moments_μB": {"Sc1": 0.08, "Sc2": 0.14, "Sc3": 0.13, "Sc4": 0.16, "Fe": -1.53}, "spin_polarisation_at_fermi_level_percent": -29, "list_of_orders": [{"order": "parallel spins on Fe", "energy_meV_per_magnetic_atom": 0}, {"order": "spins opposed in half of the Fe–Fe pairs at 6.28 Å", "energy_meV_per_magnetic_atom": 5.2}, {"order": "spins opposed in 1/3 of the Fe–Fe pairs at 6.28 Å", "energy_meV_per_magnetic_atom": 10.0}, {"order": "spins opposed in all of the Fe–Fe pairs at 6.28 Å", "energy_meV_per_magnetic_atom": 15.5}]}, "ground_state": {"method": "r²SCAN", "program": "dft", "energy_above_hull_meV_per_atom": 6}, "notes_on_the_results": {"notes": ["By their coarse meshes of k-points, the list's energies can be several meV off.", "The polarisation is averaged over about 0.1 eV, and is negative since it favours the minority spin.", "The magnetic order is undecided, since the lowest states are too close to rank with confidence. One of them has opposed spins and no net moment, and the values are for another. The largest moments, on Fe, are outweighed by an opposed spin that is spread over the other atoms and between them.", "This is the lowest state found from ten collinear starts. The list's distances and energies, per Fe, are from rougher runs with fewer k-points, on the structure relaxed from parallel spins. With the two compared states relaxed and with the full k-points, the best other state whose large spins aren't parallel lies 3.1 meV per Fe higher. The list leaves out further states, from +16.1 up."]}}